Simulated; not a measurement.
{"material": "amorphous Si₅₃La₃₀Hf₁₇ oxide", "nominal_atomic_percent": {"Hf": 5.96, "La": 10.53, "O": 64.91, "Si": 18.6}, "how_its_cells_were_made": "The learned potential PET-MAD-S 1.6 cooled 6 melts of about 98 atoms (starting temperature 3600 to 4200 K) at 78 to 93 K/ps, with its pressure corrected to DFT's, to 45% of their starting temperature, and then to 300 K in a few ps. VASP, in r²SCAN+rVV10 without spin, then relaxed each glass's atoms and volume at 0 K. Springs kept the hot anions from pairing. So fast a quench leaves more disorder than a real glass has, and the composition may really crystallise or unmix.", "cells": 6, "density": {"method": "The volume that VASP's r²SCAN+rVV10 gave after the learned potential's quench.", "known_error": "It was 4% from the measured density (root mean square) in 45 oxide glasses and dense films.", "g_per_cm3": 4.78}, "thermal_conductivity": {"method": "Calculated by the harmonic theory of Allen and Feldman, in r²SCAN+rVV10 without spin, by our plane-wave PAW DFT code. That relaxed each cell's atoms again at its volume, to 0.003 eV/Å, and found its force constants by perturbation theory, at 500 eV and Γ. They were interpolated to 4×4×4 wavevectors, with the long-ranged forces of the Born charges. A mode's diffusivity sums its couplings to the others by the heat flux, and we gave that sum's delta function a Gaussian's standard deviation of 1.2 to 1.3 meV, which is four spacings of the lower half of the modes. The modes have Bose–Einstein statistics, and the structure is frozen at every temperature. Anharmonicity, the long free paths of sound waves, any electrons' heat and a film's interfaces are left out.", "known_error": "It usually reads low, and it failed its check on films. For about 55 bulk oxide glasses at room temperature, it gave a median 0.8 of the measured value, and 0.65 to 1.1 for eight in ten. About a quarter of those were measured as diffusivities, which we multiplied by our own heat capacities. For 19 oxide and nitride films the median was 0.8 too, but that range was 0.5 to 1.6, and it predicted the changes between one laboratory's films no better than assuming none. In–Zn and In–Ga–Zn oxides read 0.45 to 0.75, and no oxide of Hf or Zr could be checked. Other temperatures are nearly unchecked, and the cold values can be much lower still, as Si₃N₄'s was at 100 K.", "numerical_tests": "In tests on three to fourteen oxide cells each, other k-points, a higher cutoff or HSE06 moved the value at 300 K by under 2%. Twice the atoms moved Al₂O₃'s by 2%, and SiO₂'s by −1 ± 8%. VASP's force constants, with our own sum, agreed within 3% in two cells.", "cautions": ["Some of these results are doubtful; see the notes after them."], "at_300_k_w_per_m_k": 0.587, "its_standard_error_over_the_cells": 0.006, "by_cell_at_300_k_w_per_m_k": {"1": 0.603, "2": 0.571, "3": 0.571, "4": 0.603, "5": 0.591, "6": 0.585}, "thermal_diffusivity_at_300_k_mm2_per_s": 0.294, "by_temperature_w_per_m_k": {"100 K": 0.33, "150 K": 0.43, "200 K": 0.499, "250 K": 0.55, "300 K": 0.587, "400 K": 0.639, "500 K": 0.671, "600 K": 0.691}, "notes_on_the_results": {"cautions": ["In cells 1 and 2, some interpolated modes away from Γ are imaginary, and are left out."]}}, "minimum_thermal_conductivity": {"method": "Cahill and Pohl's formula, for comparison, with the speeds of sound from Voigt's averages of VASP's r²SCAN+rVV10 elastic constants. For those a learned potential proposed how the ions follow a strain.", "known_error": "For about 75 oxides and nitrides, the value at 300 K was a median 1.0 times the measured one, and 0.7 to 1.6 for eight in ten. Such cells' Young's moduli average about a fifth under the measured ones, so the speeds are probably a tenth low.", "longitudinal_and_transverse_speeds_km_per_s": [4.64, 2.52], "at_300_k_w_per_m_k": 0.84, "at_high_temperature_w_per_m_k": 0.92}, "thermodynamics": {"method": "Our harmonic sums over the same r²SCAN+rVV10 modes of our DFT code, at constant volume.", "known_error": "They weren't checked against measurements. They leave out anharmonicity, expansion, the glass transition and the configurational entropy.", "heat_capacity_j_per_g_k": {"100 K": 0.179, "150 K": 0.262, "200 K": 0.326, "250 K": 0.377, "300 K": 0.418, "400 K": 0.477, "500 K": 0.514, "600 K": 0.539}, "vibrational_entropy_at_300_k_j_per_k_and_mole_of_atoms": 18.6, "zero_point_energy_mev_per_atom": 83.4}, "vibrations": {"method": "Our sums over the same harmonic r²SCAN+rVV10 modes and Allen–Feldman diffusivities of our DFT code, with the cells pooled. A participation ratio is 1 where all atoms share a mode's energy equally.", "known_error": "They weren't checked against measurements. In four cells of various glasses, VASP's wavenumbers agreed within about 5 cm⁻¹ (root mean square). So small a cell describes the lowest band poorly, and overstates a localised mode's participation ratio.", "columns": ["per cent of the modes", "their mean diffusivity in mm²/s", "per cent of the conductivity at 300 K", "their mean participation ratio at Γ", "per cent of the infrared intensity at Γ, by the Born charges of every cell"], "by_wavenumber_per_cm": {"0 to 100": [10.1, 0.549, 27.3, 0.2, 1.1], "100 to 200": [16.7, 0.347, 27.6, 0.36, 5.6], "200 to 300": [14.0, 0.249, 15.5, 0.39, 8.3], "300 to 400": [12.0, 0.228, 10.9, 0.35, 8.0], "400 to 500": [11.7, 0.229, 9.2, 0.36, 11.4], "500 to 600": [8.4, 0.202, 4.9, 0.28, 8.3], "600 to 700": [4.0, 0.098, 0.9, 0.15, 3.2], "700 to 800": [3.6, 0.08, 0.5, 0.15, 4.5], "800 to 900": [5.0, 0.087, 0.6, 0.11, 13.3], "900 to 1000": [7.6, 0.164, 1.4, 0.16, 19.3], "1000 to 1100": [5.4, 0.223, 1.0, 0.14, 12.1], "1100 to 1200": [1.5, 0.143, 0.1, 0.05, 4.9], "1200 to 1300": [0.1, 0.023, 0.0, 0.02, 0.0]}}, "dielectric_response": {"method": "Perturbation theory in r²SCAN+rVV10 by our DFT code, on a shifted 2×2×2 mesh, with the ions' part from the harmonic modes at Γ. One soft mode can dominate that part in a cell, so these are medians over every cell.", "known_error": "These weren't themselves checked against measurements. In 356 oxide cells both constants were a median 2% above those of a method in VASP, whose static constant erred by about 25% against measured oxides. That one was 1.6 to 1.8 times too high for five of nine films with much La or Zr, and only 0.4 to 0.6 of the four highest measured constants, those of Nb₂O₅, SrTa₂O₆, LaLuO₃ and a bismuth borate.", "electronic_dielectric_constant": 3.11, "static_dielectric_constant": 12.2, "mean_born_charges_e": {"Hf": 4.55, "La": 4.01, "O": -2.0, "Si": 3.26}}, "run_times": ["r²SCAN+rVV10 relaxation, perturbation theory with a field and Allen–Feldman sums in our DFT code, 6 runs (97 to 102 atoms): 496 to 635 s each on 16 vCPUs (AMD EPYC)."]}